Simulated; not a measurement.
{"material": "ZrO2 with Ca on 3.12% of the cation sites and compensating vacancies on 1.56% of the O sites, as a (111) film at -1% biaxial strain", "wanted": "its permittivity, stiffness and piezoelectric constants", "series": ["Fluorite oxides with 1 Ca on cation sites and 1 anion vacancy, in a cell of 32 formula units, as a (111) film at -1% strain: the host changes", "ZrO2 with 1 X on cation sites and 1 anion vacancy, in a cell of 32 formula units, as a (111) film at -1% strain: the element X changes", "ZrO2 with 1 Ca on cation sites and 1 anion vacancy, in a cell of 32 formula units, as a (111) film: the strain changes"], "method": "Plane-wave PAW DFT in our DFT code, at 0 K, in a neutral periodic cell of 32 formula units, Zr31CaO63, with a smooth cutoff centred at 570 eV (510 in HSE06). Structures were searched with the learned potential PET-MAD, and relaxed on the forces of r²SCAN+rVV10. The cations are in one fixed quasi-random arrangement. Vacancies and guest anions are on the lowest sites that a search of each stress-free phase found. The search for the tetragonal phase leans against forms in which Hf and Zr lose their eighth bond, so such a form can lie lower. The film is a bulk cell with no surfaces, whose plane is held at this strain from the same composition's stress-free polar phase (positive is tensile). It can stretch and shear out of that plane. The other phases are clamped to that plane, each in the lowest of the orientations that fit it best. One that wasn't found may last in an orientation that fits less well. Values in r²SCAN, PBEsol and LDA are each relaxed again in that functional, on its own lattice. Gaps are between the last filled and the first empty level on four k-points that include Γ, after a search for lower electronic states, and HSE06's are on the r²SCAN+rVV10 structures. Optical permittivities and Born charges are by perturbation theory, on k-points that our DFT code refines. The ions' harmonic response, the stiffness and the Berry phases are by finite differences on the k-point (¼, ¼, ¼).", "definitions": "Permittivities are relative and at fixed strain, stiffnesses are at fixed field, and piezoelectric constants are the proper ones. All are those of one domain, with no part from moving walls, hopping defects or a change of phase. Axes 1, 2 and 3 are x, y and z, which lie along or near each cell's a, b and c. In the polar phase a is the long axis, and c points along the polarisation as counted from the fluorite structure. The tetragonal phase has a cell like the fluorite's, and its fourfold axis is that of its largest shift, which is usually a. d33f is along the normal of the film, with the plane across it clamped. A mean is a third of the trace. Stiffnesses are the slopes of the stress in the strained state, and C13 is that of σ3. The effective polar frequency is that at which one vibration with all the Born charges' strength would give the ions' part of the permittivity. The shifts are means along axis 3, for a field or a strain along it, and linearity is tested only there. Coordinations are Hoppe's effective ones.", "known_errors": ["Mean errors of r²SCAN+rVV10 against measurements at room temperature, with marks that were set beforehand: monoclinic and polar fluorites' static permittivity, 17% on 4 values (mark 25%); bulk yttria-stabilised zirconia's static permittivity, 21% on 4 values (mark 20%) and 44% on 1 change with doping, which misses; doped tetragonal and cubic films' static permittivity, 41% on 6 values (mark 25%), which misses; yttria-stabilised zirconia's optical permittivity, 9% on 1 value (mark 10%).", "For HfO2 and its alloys alone, the sizes were off by these amounts: static permittivity −31 to +145% (8 values).", "For ZrO2 and its alloys alone, the sizes were off by these amounts: static permittivity −11 to +27% (6 values); optical permittivity +9% (1 value).", "Laboratories differ by up to about half on these permittivities. Stiffnesses, piezoelectric constants, strained films and uncompensated vacancies weren't checked against measurements.", "Against denser k-meshes, in one or two doped cells, the semilocal permittivities, stiffnesses and e33 moved by 0.2% at most, and the shears' e by under 2%, but the one k-point splits tetragonal HfO2's two equal principal values by up to 6%.", "In 16 polar cells VASP, along our DFT code's patterns of shifts, differed on average by 2.9% in the ions' part of ε33, 3.7% in e33 and 0.6% in C33.", "In 3 doped hafnias, the standard deviation between two or three quasi-random arrangements was 0 to 2% in the monoclinic phase's mean static permittivity, 1 to 5% in the polar one's, 18 to 39% in the tetragonal one's and 7 to 43% in e33.", "In 5 doped zirconias, the standard deviation between two or three quasi-random arrangements was 0 to 1% in the monoclinic phase's mean static permittivity, 1 to 10% in the polar one's, 2 to 7% in the tetragonal one's and 3 to 32% in e33."], "phases": {"polar orthorhombic (Pca2₁)": {"mean_static_permittivity": {"r²SCAN+rVV10": 24.5, "r²SCAN": 25.2, "PBEsol": 25.8, "LDA": 24.3}, "static_permittivity_normal_to_the_film": {"r²SCAN+rVV10": 25.6, "r²SCAN": 26.5, "PBEsol": 26.9, "LDA": 25.2}, "static_permittivity_11_22_33": {"r²SCAN+rVV10": [20.8, 25.3, 27.3], "r²SCAN": [21.3, 26.3, 28.1], "PBEsol": [22.0, 27.2, 28.1], "LDA": [20.6, 25.4, 26.8]}, "mean_optical_permittivity": {"r²SCAN+rVV10": 4.99, "r²SCAN": 4.97, "PBEsol": 5.44, "LDA": 5.42}, "e33_C_per_m2": {"r²SCAN+rVV10": -1.74, "r²SCAN": -1.48, "PBEsol": -1.61, "LDA": -1.92}, "e31_C_per_m2": {"r²SCAN+rVV10": -1.15, "r²SCAN": -1.35, "PBEsol": -1.05, "LDA": -0.72}, "e32_C_per_m2": {"r²SCAN+rVV10": -1.93, "r²SCAN": -1.87, "PBEsol": -1.79, "LDA": -1.79}, "e15_C_per_m2": {"r²SCAN+rVV10": -0.16, "r²SCAN": -0.2, "PBEsol": -0.16, "LDA": -0.08}, "e24_C_per_m2": {"r²SCAN+rVV10": 0.69, "r²SCAN": 0.7, "PBEsol": 0.73, "LDA": 0.74}, "d33f_pm_per_V": {"r²SCAN+rVV10": -3.23, "r²SCAN": -3.45, "PBEsol": -3.09, "LDA": -2.75}, "C11_C22_C33_GPa": {"r²SCAN+rVV10": [386, 379, 370], "r²SCAN": [368, 380, 377], "PBEsol": [372, 368, 360], "LDA": [404, 385, 369]}, "C23_C13_C12_GPa": {"r²SCAN+rVV10": [127, 123, 158], "r²SCAN": [129, 117, 148], "PBEsol": [127, 124, 156], "LDA": [134, 140, 175]}, "C44_C55_C66_GPa": {"r²SCAN+rVV10": [85, 85, 118], "r²SCAN": [83, 80, 114], "PBEsol": [79, 80, 112], "LDA": [83, 87, 121]}, "gap_eV": {"r²SCAN+rVV10": 3.9, "r²SCAN": 3.97, "PBEsol": 3.51, "LDA": 3.48, "HSE06": 5.04}, "lattice_constants_A": {"r²SCAN+rVV10": [5.25, 5.049, 5.087], "r²SCAN": [5.265, 5.061, 5.101], "PBEsol": [5.236, 5.04, 5.075], "LDA": [5.192, 5.006, 5.035]}, "what_explains_them_in_r²SCAN+rVV10": {"angles_deg": [89.2, 89.3, 89.3], "volume_per_cation_site_A3": 33.7, "density_g_per_cm3": 5.968, "by_element": {"Ca": {"coordination": 6.0, "bond_A": 2.292, "bader_charge_e": 1.58, "mean_born_charge_e": 2.56, "shift_against_O_pm_per_MV_per_cm": 1.05, "shift_against_O_pm_per_percent_of_strain": -2.04}, "Zr": {"coordination": 6.7, "bond_A": 2.137, "bader_charge_e": 2.68, "mean_born_charge_e": 5.35, "shift_against_O_pm_per_MV_per_cm": 0.94, "shift_against_O_pm_per_percent_of_strain": -1.24}, "O": {"coordination": 3.4, "bond_A": 2.138, "bader_charge_e": -1.35, "mean_born_charge_e": -2.67}}, "mean_stress_in_the_plane_GPa": -3.6, "anions'_mean_polar_shift_A": 0.282, "vacancies'_and_guest_anions'_sites": [{"what": "anion vacancy", "bonded_sites": ["Ca", "Zr", "Zr"], "nearest_dopant_A": 2.0}], "effective_polar_frequency_per_cm": 308, "ions'_part_of_the_permittivity_33": {"linear": 22.4, "between fields of ±1 MV/cm": 22.5}, "with_the_ions_clamped": {"e33_C_per_m2": 0.61, "C33_GPa": 424}, "ions'_part_of_e33_C_per_m2": {"linear": -2.35, "between strains of ±0.5%": -2.35}}}, "tetragonal (P4₂/nmc)": {"orientation": "It has its fourfold axis at about 55° to the film's normal.", "mean_static_permittivity": {"r²SCAN+rVV10": 47.1, "r²SCAN": 56.7, "PBEsol": 50.5, "LDA": 39.0}, "static_permittivity_normal_to_the_film": {"r²SCAN+rVV10": 57.6, "r²SCAN": 73.3, "PBEsol": 61.3, "LDA": 43.6}, "static_permittivity's_principal_values": {"r²SCAN+rVV10": [19.8, 46.4, 75.1], "r²SCAN": [19.7, 52.8, 97.7], "PBEsol": [21.2, 50.1, 80.2], "LDA": [21.6, 40.6, 54.7]}, "mean_optical_permittivity": {"r²SCAN+rVV10": 5.04, "r²SCAN": 5.01, "PBEsol": 5.51, "LDA": 5.52}, "gap_eV": {"r²SCAN+rVV10": 4.43, "r²SCAN": 4.46, "PBEsol": 3.91, "LDA": 3.85, "HSE06": 5.57}, "lattice_constants_A": {"r²SCAN+rVV10": [5.191, 5.083, 5.084], "r²SCAN": [5.215, 5.094, 5.096], "PBEsol": [5.171, 5.071, 5.071], "LDA": [5.109, 5.032, 5.032]}, "share_of_Hf_and_Zr_with_eight_bonds_of_those_that_vacancies_allow": {"r²SCAN+rVV10": 1.0, "r²SCAN": 1.0, "PBEsol": 1.0, "LDA": 1.0}, "what_explains_them_in_r²SCAN+rVV10": {"angles_deg": [88.9, 90.0, 89.6], "volume_per_cation_site_A3": 33.52, "density_g_per_cm3": 5.999, "by_element": {"Ca": {"coordination": 6.7, "bond_A": 2.318, "bader_charge_e": 1.58, "mean_born_charge_e": 2.54, "shift_against_O_pm_per_MV_per_cm": 2.04}, "Zr": {"coordination": 6.7, "bond_A": 2.153, "bader_charge_e": 2.69, "mean_born_charge_e": 5.42, "shift_against_O_pm_per_MV_per_cm": 2.23}, "O": {"coordination": 3.4, "bond_A": 2.157, "bader_charge_e": -1.35, "mean_born_charge_e": -2.71}}, "mean_stress_in_the_plane_GPa": -1.0, "anions'_mean_tetragonal_shift_along_a_b_c_A": [0.24, 0.01, 0.01], "vacancies'_and_guest_anions'_sites": [{"what": "anion vacancy", "bonded_sites": ["Ca", "Zr", "Zr", "Zr"], "nearest_dopant_A": 2.1}], "effective_polar_frequency_per_cm": 211, "ions'_part_of_the_permittivity_33": {"linear": 55.7, "between fields of ±1 MV/cm": 55.7}}}, "monoclinic (P2₁/c)": {"not_found": "It relaxed to a structure nearer to the tetragonal phase. It ended 0.11 Å rms from the pure tetragonal phase, with 0 atoms over 0.7 Å from its sites, and 5% of the way to the antipolar phase."}}, "changes": {"from": "ZrO2 with Ca on 3.12% of the cation sites and compensating vacancies on 1.56% of the O sites, as a (111) film at 0% biaxial strain", "the polar phase's static permittivity normal to the film": {"r²SCAN+rVV10": 0.0, "r²SCAN": 0.1, "PBEsol": 0.0, "LDA": 0.0, "methods_agree_on_the_sign": "too close to tell"}, "the polar phase's e33, in C/m²": {"r²SCAN+rVV10": -0.25, "r²SCAN": -0.19, "PBEsol": -0.23, "LDA": -0.3, "methods_agree_on_the_sign": "yes"}, "the polar phase's d33 with its plane clamped, in pm/V": {"r²SCAN+rVV10": -0.89, "r²SCAN": -0.88, "PBEsol": -0.91, "LDA": -0.99, "methods_agree_on_the_sign": "yes"}, "the tetragonal phase's static permittivity normal to the film, with its fourfold axis at about 55° to the film's normal": {"r²SCAN+rVV10": 12.0, "r²SCAN": 21.2, "PBEsol": 13.2, "LDA": 5.6, "methods_agree_on_the_sign": "yes"}}, "r²SCAN+rVV10_structure_of_the_polar_phase": {"cell_A": [[10.5, 0.07, 0.07], [0.06, 10.098, 0.07], [0.06, 0.07, 10.173]], "fractional_positions": {"Ca": "0.9876 0.9918 0.9921", "Zr": "0.9831 0.9917 0.5016; 0.0139 0.7583 0.7527; 0.0137 0.7595 0.2499; 0.9859 0.4873 0.9979; 0.9827 0.4957 0.5032; 0.0141 0.2574 0.7469; 0.0105 0.2664 0.2683; 0.7657 0.9888 0.7486; 0.7673 0.9898 0.2472; 0.7368 0.7605 0.0020; 0.7339 0.7602 0.5001; 0.7648 0.4893 0.7514; 0.7646 0.4924 0.2478; 0.7331 0.2552 0.0008; 0.7305 0.2571 0.4997; 0.4830 0.9902 0.0011; 0.4827 0.9905 0.5010; 0.5166 0.7582 0.7514; 0.5158 0.7597 0.2521; 0.4898 0.4961 0.9986; 0.4844 0.4931 0.4981; 0.5171 0.2578 0.7492; 0.5154 0.2574 0.2508; 0.2619 0.9862 0.7543; 0.2623 0.9875 0.2530; 0.2329 0.7580 0.0008; 0.2321 0.7590 0.5007; 0.2645 0.4932 0.7460; 0.2646 0.4916 0.2460; 0.2522 0.2623 0.9892; 0.2364 0.2580 0.4981", "O": "0.8639 0.8495 0.8701; 0.8820 0.8525 0.6229; 0.8674 0.8574 0.3765; 0.8744 0.8422 0.1292; 0.9342 0.5837 0.8180; 0.8146 0.5902 0.5708; 0.9317 0.5887 0.3204; 0.8151 0.5831 0.0648; 0.8682 0.3496 0.8760; 0.8815 0.3550 0.6244; 0.8649 0.3572 0.3783; 0.8894 0.3510 0.1270; 0.9282 0.0890 0.7931; 0.8108 0.0854 0.5592; 0.9370 0.0886 0.3129; 0.8168 0.0964 0.0759; 0.6149 0.8943 0.8757; 0.6314 0.8934 0.6245; 0.6156 0.8940 0.3747; 0.6310 0.8967 0.1249; 0.6822 0.6577 0.8198; 0.5641 0.6605 0.5672; 0.6833 0.6594 0.3194; 0.5664 0.6609 0.0713; 0.6169 0.3934 0.8729; 0.6326 0.3940 0.6240; 0.6152 0.3939 0.3732; 0.6362 0.3922 0.1242; 0.6795 0.1570 0.8210; 0.5634 0.1583 0.5708; 0.6822 0.1598 0.3193; 0.5599 0.1595 0.0690; 0.3689 0.8545 0.8769; 0.3808 0.8549 0.6270; 0.3669 0.8540 0.3772; 0.3837 0.8553 0.1259; 0.4330 0.5904 0.8174; 0.3157 0.5897 0.5675; 0.4314 0.5881 0.3149; 0.3152 0.5849 0.0661; 0.3717 0.3596 0.8690; 0.3842 0.3542 0.6207; 0.3648 0.3560 0.3704; 0.3890 0.3570 0.1204; 0.4226 0.0963 0.8265; 0.3133 0.0902 0.5746; 0.4299 0.0899 0.3217; 0.3019 0.0886 0.0728; 0.1239 0.8819 0.8697; 0.1306 0.8955 0.6243; 0.1152 0.8928 0.3764; 0.1369 0.8858 0.1298; 0.1814 0.6534 0.8221; 0.0660 0.6593 0.5719; 0.1840 0.6578 0.3219; 0.0694 0.6470 0.0762; 0.1212 0.3907 0.8740; 0.1346 0.3921 0.6238; 0.1162 0.3989 0.3753; 0.1334 0.3601 0.1224; 0.1686 0.1484 0.8409; 0.0641 0.1641 0.5620; 0.1797 0.1591 0.3174"}}, "run_times": ["one phase's search with PET-MAD, and its r²SCAN+rVV10 relaxations in our DFT code, 6 runs (95 atoms): 560 to 1,906 s each on 4 vCPUs (AMD EPYC).", "one phase's r²SCAN+rVV10 relaxations in our DFT code as a clamped film, with starts and steps from PET-MAD, 3 runs (95 atoms): 186 to 456 s each on 8 vCPUs (AMD EPYC).", "r²SCAN+rVV10 relaxations and responses to fields and strains, for 2 phases, in our DFT code (95 atoms): 1,876 s on 16 vCPUs (AMD EPYC).", "the phases relaxed again in r²SCAN, in our DFT code, with steps from PET-MAD (95 atoms): 195 s on 8 vCPUs (AMD EPYC).", "r²SCAN relaxations and responses to fields and strains, for 2 phases, in our DFT code (95 atoms): 1,115 s on 16 vCPUs (AMD EPYC).", "the phases relaxed again in PBEsol, in our DFT code, with steps from PET-MAD (95 atoms): 101 s on 8 vCPUs (AMD EPYC).", "PBEsol relaxations and responses to fields and strains, for 2 phases, in our DFT code (95 atoms): 782 s on 16 vCPUs (AMD EPYC).", "the phases relaxed again in LDA, in our DFT code, with steps from PET-MAD (95 atoms): 198 s on 8 vCPUs (AMD EPYC).", "LDA relaxations and responses to fields and strains, for 2 phases, in our DFT code (95 atoms): 755 s on 16 vCPUs (AMD EPYC).", "HSE06 single points in our DFT code, with a search for lower electronic states (95 atoms): 22 s on one H200."]}